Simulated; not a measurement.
{"formula": "SrLa2Se4", "space_group": "I-42d", "property": "spin–orbit splittings at the band edges", "method": {"name": "r²SCAN with spin–orbit coupling", "program": "dft", "known_error": "In our tests on 11 semiconductors with no atom heavier than tellurium, r²SCAN's split-off energies were typically 5% under the measured ones (in Carrier and Wei, arXiv:cond-mat/0403409), while its gaps are usually too narrow, and its spin splittings have had only one test against measurement (Sakano et al., arXiv:1205.3005)."}, "notes": ["The bands, and so the gap, were made self-consistent with spin–orbit coupling, with no atom moved.", "The remaining notes are on the crystal's structure and ground state.", "The gap in r²SCAN+rVV10 is typically 20 to 30% too narrow, by our tests."], "caution": "The crystal's structure or ground state is in some doubt; see the notes after the results.", "structure": {"cell": {"a": 9.128, "c": 9.099}, "sites": [["Sr", "4a", 0, 0, 0], ["La", "8d", 0.3712, 0.25, 0.125], ["Se", "16e", 0.0751, 0.1743, 0.3056]], "relaxed_in": "r²SCAN+rVV10", "starting_structure": "a calculated one from the Materials Project"}, "values": {"r²SCAN_gap_without_the_coupling_eV": 2.27, "r²SCAN_gap_with_the_coupling_eV": 2.13, "valence_top_at": "Γ", "conduction_bottom_at": "Γ", "valence_split_off_energy_eV": 0.43, "valence_spin_splitting_meV": 0, "valence_spin_splitting_coefficient_α_eV_Å": "under 0.05", "conduction_spin_splitting_meV": 0, "conduction_spin_splitting_coefficient_α_eV_Å": 0.06}, "ground_state": {"method": "r²SCAN+rVV10", "program": "dft", "energy_above_hull_meV_per_atom": 0, "magnetic_order": "none"}, "notes_on_the_results": {"notes": ["Without the coupling, the valence edge at Γ has three levels within 204 meV. With it, the second pair of levels there lies 115 meV lower than the first, and the third 519 meV lower. That fits one threefold level which the crystal field has split, with a split-off energy of 425 meV, though the levels' orbitals weren't examined.", "Without the coupling, the conduction edge isn't a threefold level that lies clear of the other bands, so it gets no split-off energy.", "Spins at the valence edge: the band's two branches lie within 1 meV of each other. Near Γ they have no splitting that is linear in k, or one with a coefficient under 0.05 eV Å.", "Spins at the conduction edge: the band's two branches lie within 1 meV of each other. Near Γ they part by 2αk, with a linear coefficient α of 0.06 eV Å across [0 0 1] and next to nothing along it. The spins turn the opposite way to k as k goes round the point, in Dresselhaus's pattern. Their component along any one axis makes up at most 50% of their squared length, with each direction of k weighted by its splitting squared. Rashba's pattern makes up 0% of the spins' squared length, with the same weights.", "The remaining notes are on the crystal's structure and ground state.", "Learned potentials relaxed some other structures of this formula and put them higher, and DFT didn't calculate them, so one may still be lower."]}, "run_times": {"this_property": ["r²SCAN single point, 2 runs (14 atoms): 17 s (3×3×3 k-mesh) and 30 s (5×5×5 k-mesh) on 4 vCPUs (AMD EPYC).", "r²SCAN single point with band energies, 2 runs (14 atoms, 3×3×3 k-mesh): 21 s (bands at 6 k-points) and 52 s (bands at 37 k-points) on 4 vCPUs (AMD EPYC).", "r²SCAN+SOC single point with band energies (14 atoms, 3×3×3 k-mesh, with a search for the band edges over many further k-points): 56 s on 16 vCPUs (AMD EPYC).", "Together these used 23 vCPU-minutes."]}}